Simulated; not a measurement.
{"formula": "Mg6PdAu5", "space_group": "Immm", "property": "Mössbauer parameters", "of": {"nucleus": "197Au"}, "method": {"name": "r²SCAN", "program": "dft", "known_error": "Those of linear gold(I) were 11 to 38% too small, and those of square-planar gold(III) up to 1.9 mm/s off, most of all where the measured one is near zero."}, "notes": ["Spin–orbit coupling is left out, which can move the gradients at and beside Au. In our tests it moved some heavy elements' by next to nothing, and Bi's in Bi₂Se₃ by over half.", "The line was fitted to shifts from −1.47 to +2.45 mm/s, so one outside that range may be further off."], "caution": "Some of these results are doubtful; see the notes after them.", "structure": {"cell": {"a": 4.578, "b": 6.545, "c": 13.749}, "sites": [["Mg", "4g", 0, 0.2471, 0], ["Mg", "8l", 0, 0.2515, 0.3352], ["Pd", "2b", 0, 0.5, 0.5], ["Au", "2c", 0.5, 0.5, 0], ["Au", "4i", 0, 0, 0.1646], ["Au", "4j", 0.5, 0, 0.331]], "relaxed_in": "r²SCAN", "starting_structure": "a calculated one from the Alexandria database"}, "values": {"sites": {"Au1": {"isomer_shift_mm_per_s": null, "quadrupole_splitting_mm_per_s": -0.78, "Vzz_1e21_V_per_m2": -7.34, "asymmetry": 0.04, "Vzz_axis": "along b"}, "Au2": {"isomer_shift_mm_per_s": null, "quadrupole_splitting_mm_per_s": 0.46, "Vzz_1e21_V_per_m2": 4.31, "asymmetry": 0.09, "Vzz_axis": "along b"}, "Au3": {"isomer_shift_mm_per_s": null, "quadrupole_splitting_mm_per_s": 0.13}}}, "ground_state": {"method": "r²SCAN", "program": "dft", "energy_above_hull_meV_per_atom": 0, "magnetic_order": "none"}, "notes_on_the_results": {"notes": ["The parameters are for atoms at rest. Velocities are for the γ ray of 77.3 keV. The splitting has the sign of eQVzz, for the ground level's tabulated quadrupole moment Q of +547 mb (Stone, IAEA, INDC(NDS)-0833, 2021). A site's number counts its element's sites in the structure's order.", "At Au1 the isomer shift comes out as +4.42 mm/s.", "At Au1, a coarser mesh of k-points changes the quadrupole splitting by 0.07 mm/s.", "At Au2 the isomer shift comes out as +4.25 mm/s.", "At Au2, a coarser mesh of k-points changes the quadrupole splitting by 0.05 mm/s.", "At Au3 the isomer shift comes out as +4.45 mm/s.", "At Au3, a coarser mesh of k-points changes the quadrupole splitting by 0.05 mm/s.", "So its gradient, in 10²¹ V/m², isn't given as a value: Vzz = +1.20 along b and η = 0.30.", "By Löwdin's projections in the DFT code, Au1's d orbitals hold 9.83 electrons, and dxy + dx²−y² − (dxz + dyz)/2 − dz² is +0.01, with z along the axis of Vzz; Au2's d orbitals hold 9.83 electrons, and dxy + dx²−y² − (dxz + dyz)/2 − dz² is 0.00, with z along the axis of Vzz; Au3's d orbitals hold 9.84 electrons, and dxy + dx²−y² − (dxz + dyz)/2 − dz² is 0.00, with z along the axis of Vzz. These counts move charge from anions to cations, so they compare only between sites with like neighbours, and to about 0.03 electron. A positive imbalance makes Vzz more positive, but uneven p orbitals, which aren't counted, often outweigh it.", "The isomer shift is against a source in Pt, from the density at the nucleus by a straight line that is fitted to the measured shifts of 12 sites. It misses those by nearly a fifth of their range, so the shift isn't given as a value."]}, "run_times": {"this_property": ["r²SCAN single point with electric field gradients (12 atoms, 960 k-points): 56 s on 4 vCPUs (Intel Xeon).", "r²SCAN single point with electric field gradients on a coarser k-mesh as a check (12 atoms, 480 k-points): 36 s on 4 vCPUs (Intel Xeon).", "r²SCAN single point (12 atoms, 480 k-points): 14 s on 16 vCPUs (AMD EPYC).", "Together these used 9.9 vCPU-minutes."]}}